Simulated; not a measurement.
{"fragment": "CO2", "formula": "CO2", "face": "Pt(111)", "about": "Part of a network of reactions for the thermal atomic layer deposition of Pt on itself. The slab was cut from the crystal at rev-vdW-DF2's lattice (a = 3.954 Å), and is 6.8 Å thick, with its lowest 50% of atoms held. In rev-vdW-DF2's tests of this slab with Cl, CO and an adatom, a finer k-mesh than the energies' moved an energy of adsorption by up to 0.02 eV (1.5%), a wider cell (where the site was the same) by 0.03 eV (1.7%), and more held layers by 0.04 eV (2.7%), where the percentages are of those energies' mean size.", "method": "Plane-wave PAW DFT. rev-vdW-DF2 made the structures and vibrations, from starts that learned potentials proposed, and r²SCAN+rVV10, optB88-vdW and RPBE are single points on those structures. optB88-vdW is close kin to rev-vdW-DF2, so their agreement shows little, and RPBE has no dispersion, so it binds large fragments too weakly. A star marks what is adsorbed. Each fragment is alone in its cell on a clean face, where a film that grows is crowded and rough. Energies are electronic, with no zero-point energy unless they say so. The slab is Pt76, with its lowest 38 atoms held, in a cell of 1.29 nm² by 22.5 Å, with a dipole correction. Its k-mesh is 2×2 shifted for structures and 3×3 shifted for energies, which are extrapolated from a Gaussian smearing of 0.2 eV. Each energy had a search for lower electronic states. rev-vdW-DF2's also tested for a magnet, and the other methods have spin only where it found one. Free molecules and solids were relaxed in rev-vdW-DF2 too, in cells and meshes of their own, and each method has one cutoff for them and the slab. Atoms count as bonded within 1.22 times the sum of their covalent radii plus 0.1 Å, and hollows of different stacking aren't told apart. Wavenumbers are with the slab held still, so by the reduced mass the stretch of a bond to one of its atoms is too low, by up to about half where that atom is much the lighter.", "search": "The learned potential PET-MAD relaxed 112 starts, which were made by docking it at random sites. It then tried 64 changes to the lowest. Another learned potential relaxed 144 more starts. DFT relaxed 5 of the proposed structures.", "known_errors": ["Against 9 binding energies of H, O and small molecules on Ru, Rh and Ir, derived from measurements, the mean absolute error was 0.33 eV (29% of the mean size) in rev-vdW-DF2, 0.49 (43%) in r²SCAN+rVV10, 0.33 (29%) in optB88-vdW and 0.29 (25%) in RPBE. In rev-vdW-DF2, all of them were too strong. RPBE's error is mostly that of NH₃ and two alkanes, which it binds too weakly or not at all. In rev-vdW-DF2, 7 differences between them of over 0.2 eV (0.61 on average) were 25% off, and 100% had the right sign. So rev-vdW-DF2 missed our pass mark (0.2 eV and 25%, with differences under 50% off and 85% right in sign). Trends between faces are barely tested. No measured case had a halogen, a precursor or a large ligand, or was on Mo or a compound.", "A random 75 early fragments were searched again, about three times as hard and from another seed. In rev-vdW-DF2 that found a state over 0.1 eV lower (3% of a mean formation energy) in 6 of them, by at most 0.8 eV. The larger ones among them had had about 50 to 65 starts on PET-MAD, where later ones have 112."], "adsorption_energy_eV": {"reaction": "CO2(g) → CO2*", "rev-vdW-DF2": -0.17, "r²SCAN+rVV10": -0.26, "optB88-vdW": -0.23, "RPBE": 0.1, "range": "0.36 eV, 189% of their mean size (0.09 eV without RPBE)", "signs": "differ, but only by RPBE's"}, "formation_energy_eV": {"reaction": "2 H2O(g) + CH4(g) → CO2* + 4 H2(g)", "rev-vdW-DF2": 1.81, "r²SCAN+rVV10": 2.06, "optB88-vdW": 1.65, "RPBE": 2.12, "range": "0.47 eV, 25% of their mean size (0.41 eV without RPBE)", "signs": "agree"}, "desorption": {"about": "Whole, by detailed balance with an ideal gas, assuming that every collision sticks with no barrier, on 15 sites a nm². It may react sooner. The adsorbate's atoms vibrate harmonically on a rigid slab, with imaginary modes and those under 50 cm⁻¹ raised to that, which understates the entropy of what is loosely bound.", "°C": [200, 300, 400], "rev-vdW-DF2_zero_point_change_on_adsorbing_eV": 0.01, "free_energy_of_adsorption_at_10_Pa_eV": {"rev-vdW-DF2": [0.77, 0.96, 1.15], "r²SCAN+rVV10": [0.68, 0.87, 1.05], "optB88-vdW": [0.72, 0.91, 1.09]}, "log10_rate_constant_per_s": {"rev-vdW-DF2": [12.3, 12.5, 12.6], "r²SCAN+rVV10": [11.4, 11.7, 11.9], "optB88-vdW": [11.8, 12.0, 12.2], "range": [0.9, 0.8, 0.7]}, "unbound_at_this_structure_or_too_weakly_bound_for_a_rate_in": ["RPBE"]}, "in_rev-vdW-DF2": {"bonded": "no bond to the slab", "bonds_to_the_slab_Å": "none, and the nearest contact is 3.35 Å", "own_bonds_Å": {"O1–C2": 1.17, "C2–O3": 1.17}, "bader_charge_e": -0.03, "bader_charges_e": {"O1": -1.1, "C2": 2.17, "O3": -1.1}, "work_function_eV": {"clean": 5.95, "with_it": 5.88}, "largest_move_of_a_slab_atom_Å": 0.01, "wavenumbers_cm-1": "21i 11 23 47 52 617 627 1315 2325", "poses_and_their_eV_above_it_on_the_structures_mesh": [["no bond to the slab", 0.0], ["O to 1 Pt; C to 1 Pt", 0.33]], "structure_Å": "O1 0.00 0.00 3.34; C2 -0.93 -0.71 3.34; O3 -1.86 -1.42 3.34"}, "run_times": ["a search for a fragment's poses with the learned potential PET-MAD (79 atoms): 533 s on 16 vCPUs (Intel Xeon).", "relaxations with a learned potential, and not DFT (79 atoms): 8 s on one shared H100.", "rev-vdW-DF2 relaxation of a slab, 6 runs (76 to 79 atoms): 85 to 285 s each on 16 vCPUs (AMD EPYC, Intel Xeon).", "rev-vdW-DF2 single point on a slab, with a search for lower electronic states, 3 runs (76 to 79 atoms): 46 to 631 s each on 16 vCPUs (AMD EPYC, Intel Xeon).", "r²SCAN+rVV10 single point on a slab, with a search for lower electronic states, 2 runs (76 to 79 atoms): 208 to 299 s each on 16 vCPUs (AMD EPYC, Intel Xeon).", "optB88-vdW single point on a slab, with a search for lower electronic states, 2 runs (76 to 79 atoms): 63 to 71 s each on 16 vCPUs (AMD EPYC).", "RPBE single point on a slab, with a search for lower electronic states, 2 runs (76 to 79 atoms): 78 to 122 s each on 16 vCPUs (AMD EPYC, Intel Xeon).", "rev-vdW-DF2 force constants of an adsorbate by finite differences in the DFT code (79 atoms): 1,220 s on 16 vCPUs (Intel Xeon)."]}